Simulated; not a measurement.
{"molecule": "Mn(OH)(acac)", "what": "How (acetylacetonato)(hydroxo)manganese ionises, takes up an electron and breaks into ions, in the gas", "formula": "C5H8MnO3", "ligands": {"OH": "hydroxo", "acac": "acetylacetonato"}, "about": "Each species is calculated as one molecule in vacuum, in its lowest form found. Molecules are chosen to fill series, and some have never been made.", "series": ["The ions of M(OH)(acac), in the gas", "The ions of Mn(OH)X, in the gas", "Ions by the loss of OH from M(OH)(acac), in the gas", "Ions by the loss of OH from Mn(OH)X, in the gas", "Ions by the loss of acac from M(OH)(acac), in the gas", "Ions by the loss of X from Mn(OH)X, in the gas"], "method": {"program": "PySCF 2.15.1, with density fitting. Our own code converges most of its orbitals, by direct minimisation, moves the atoms, and does some of its sums in a faster order.", "structures": "Relaxed in ωB97X-D3(BJ) and def2-TZVP (def2-SVP on C and H past 12 atoms), with core potentials beyond Kr, and with diffuse s and p functions for an anion. Differences of its forces gave the harmonic vibrations. Hirshfeld's charges and spins rest on spherical, spin-restricted Hartree–Fock atoms in their ground configurations, with fractional fillings.", "search": "A neutral's shapes, conformers and spins were searched with the learned potential OrbMol-v2, and then with DFT. Each ion was relaxed in its likely spins, first in def2-SVP, from the neutral's structure, from forms that the potential proposed and, with up to 8 atoms, from stretched and bent ones. It's the lowest form that any start reached, even if its bonds changed. Other isomers weren't searched for, and may lie lower.", "energies": "Differences of single points on those structures, with all electrons and scalar relativity (X2C), in x2c-TZVPPall with diffuse s, p and d functions (on H, x2c-TZVPall with a diffuse s). Each electronic state is the lowest found in ωB97X-D3(BJ), and the other methods start from it. Open shells are unrestricted, and so is a singlet where that was found to lower it. The main method is ωB97M-V, whose VV10 term is added after convergence, and B2GP-PLYP is a double hybrid. Each species has the spin that is lowest in ωB97M-V, unless all three other functionals put another lower. PBE0, and r²SCAN more so, tend to spread a hole or an extra electron too widely, which makes such ions too stable. An anion counts only if it holds its electron, in ωB97M-V and at its own structure, since the energy of one that doesn't depends on the basis.", "shared_terms": "Every method's value includes the same spin–orbit shift, from two-component X2C with Boettger's screening, in a split-valence basis, with 30% exact and 70% non-collinear Slater exchange, whose spin part is scaled where a transition metal's spin would otherwise change. In tests that scaling itself lowered a state by up to 0.14 eV (2% of an ionisation energy), and which states had it isn't recorded. The shift can also miss much of a degenerate level's lowering, which matters most in small radicals of heavy metals. Adiabatic values and thresholds are for 0 K, with the same unscaled zero-point energies. Vertical ones have none. An affinity is positive where the anion lies below the neutral.", "neutrals_whose_search_was_refined_in_PBE0-D3(BJ)_in_dft": ["Mn(OH)(acac)", "Mn(acac)", "OH", "acac"]}, "checks_against_measurements": ["On 24 measured vertical ionisation energies of transition metals' compounds (d⁰ and d¹⁰ halides and oxides, metallocenes and two carbonyls), ωB97M-V is off by a mean of 0.22 eV (2.3%), which passes the limit of 5% that was set beforehand, as do its trends. It had no case like this one, so this counts as unchecked.", "On 23 measured adiabatic ionisation energies of transition metals' compounds (small oxides, carbonyls, Cp compounds and three monofluorides), ωB97M-V is off by a mean of 0.22 eV (2.9%), which passes the limit of 5% that was set beforehand, as do its trends. It had no case like this one, so this counts as unchecked.", "On 36 measured adiabatic electron affinities of transition metals' compounds (mostly oxides and carbonyls, with only two halides), ωB97M-V is off by a mean of 0.20 eV (9.8%), which passes the limit of 12% that was set beforehand, as do its trends. It had no case like this one, so this counts as unchecked.", "On 14 measured vertical detachment energies (two thirds of them of metal halides' closed-shell anions), ωB97M-V is off by a mean of 0.13 eV (2.7%), but that is too few to judge. It gave no value for 1 more. Its mean signed error is -2.0%, and its largest is 0.22 eV. Its differences between related molecules are 17% off, and 5 of the 5 that are clearly not zero have the right sign. The other methods' mean errors are PBE0-D3(BJ) 11.1% on 14, r²SCAN-D4 15.0% on 14, B2GP-PLYP-D3(BJ) 5.4% on 14, CCSD(T) 1.2% on 14.", "On 16 measured thresholds of dissociative ionisation (of halomethanes, three hydrides and three carbonyls), ωB97M-V is off by a mean of 0.25 eV (2.1%), which passes the limit of 3% that was set beforehand, as do its trends. It had no case like this one, so this counts as unchecked.", "Vertical affinities and the other thresholds have no check of their own."], "check_of_the_search": "120 of these molecules, of up to 25 atoms, were drawn at random and calculated again from other starts, with twice the search. Of 63 main-group ones, 59 kept their ionisation energies and adiabatic affinity within 0.05 eV (about 0.5% of an ionisation energy), and in 1 a value changed by over 0.2 eV or only one search found the ion. Of 57 with a transition metal, 54 kept their ionisation energies and adiabatic affinity within 0.05 eV (about 0.5% of an ionisation energy), and in none a value changed by over 0.2 eV or only one search found the ion.", "check_in_a_second_code": "Psi4 1.11 repeated ωB97M-V's single points for 56 small molecules drawn at random, from its own first guess and with no search for the electronic state. Of 99 adiabatic ionisation energies and affinities, 88 agree within 0.02 eV (about 0.2% of an ionisation energy, or 1% of an affinity), and 9 differ by over 0.1 eV. In 8 of those Psi4's total energies are the higher, as they would be if it stopped in a higher state. The median difference is 0.3 meV. ", "doubts": ["Some of these results are doubtful; see the notes after them."], "ionisation": {"vertical_ionisation_energy": {"eV": {"ωB97M-V": 8.62, "PBE0-D3(BJ)": 8.28, "r²SCAN-D4": 7.77, "B2GP-PLYP-D3(BJ)": 8.82}, "agreement": "They agree on its sign, and span 1.05 eV (12% of ωB97M-V's).", "of_which_eV": {"spin–orbit": 0.0}}, "adiabatic_ionisation_energy": {"eV": {"ωB97M-V": 7.63, "PBE0-D3(BJ)": 7.42, "r²SCAN-D4": 6.99, "B2GP-PLYP-D3(BJ)": 7.71}, "agreement": "They agree on its sign, and span 0.72 eV (9% of ωB97M-V's).", "of_which_eV": {"zero-point": 0.03, "spin–orbit": 0.0}}, "the_ion's_relaxation_from_the_neutral's_structure_in_ωB97M-V_eV": -1.03, "the_orbital_that_is_emptied_in_ωB97M-V": {"percent_on": {"O 2p": 50, "Mn 3d": 37, "C 2p": 8}, "rms_radius_Å": 1.9, "without_that_electron_it_is_a": "quintet"}}, "attachment": {"vertical_electron_affinity": {"eV": {"ωB97M-V": 0.06, "PBE0-D3(BJ)": 0.18, "r²SCAN-D4": 0.31, "B2GP-PLYP-D3(BJ)": -0.06}, "agreement": "They disagree on its sign, and span 0.37 eV (617% of ωB97M-V's).", "of_which_eV": {"spin–orbit": 0.0}}, "adiabatic_electron_affinity": {"eV": {"ωB97M-V": 0.39, "PBE0-D3(BJ)": 0.47, "r²SCAN-D4": 0.59, "B2GP-PLYP-D3(BJ)": 0.29}, "agreement": "They agree on its sign, and span 0.30 eV (77% of ωB97M-V's).", "of_which_eV": {"zero-point": 0.09, "spin–orbit": 0.0}}, "anion's_vertical_detachment_energy": {"eV": {"ωB97M-V": 0.69, "PBE0-D3(BJ)": 0.77, "r²SCAN-D4": 0.83, "B2GP-PLYP-D3(BJ)": 0.57}, "agreement": "They agree on its sign, and span 0.26 eV (38% of ωB97M-V's).", "of_which_eV": {"spin–orbit": 0.0}}, "the_ion's_relaxation_from_the_neutral's_structure_in_ωB97M-V_eV": -0.24, "the_extra_electron's_orbital_in_the_relaxed_anion_in_ωB97M-V": {"percent_on": {"C 2p": 61, "O 2p": 18, "H 1s": 9, "Mn 3d": 7, "beyond the free atoms' filled and partly filled shells": 5}, "rms_radius_Å": 2.1, "without_that_electron_it_is_a": "sextet"}}, "breaking": {"a_threshold_is": "The least energy that an electron has to bring, for two parts at rest in their lowest forms. An ion can appear later than that, since no barrier or rate of breaking is calculated, and attachment happens only at the molecule's resonances, which aren't calculated either. A negative threshold means that the step gives out energy. To break a bond into neutrals or an ion pair, an electron usually has to excite the molecule first, which can take several eV more than the energy given. Only the breaks that are listed were calculated, and another, such as one within a ligand or the loss of H2 or HX, may need less.", "breaks": [{"parts": [{"species": "Mn(acac)", "name": "(acetylacetonato)manganese", "spins": {"Mn(acac)": "septet", "Mn(acac)⁺": "sextet", "Mn(acac)⁻": "sextet"}, "in_ωB97M-V_eV": {"adiabatic ionisation energy": 6.12, "adiabatic electron affinity": 0.58}}, {"species": "OH", "name": "hydroxyl radical", "spins": {"OH": "doublet", "OH⁺": "triplet", "OH⁻": "singlet"}, "in_ωB97M-V_eV": {"adiabatic ionisation energy": 12.98, "adiabatic electron affinity": 1.7}}], "thresholds": [{"bond dissociation energy at 0 K": "Mn(OH)(acac) → Mn(acac) + OH", "eV": {"ωB97M-V": 4.44, "PBE0-D3(BJ)": 4.23, "r²SCAN-D4": 4.23, "B2GP-PLYP-D3(BJ)": 4.36}, "agreement": "They agree on its sign, and span 0.21 eV (5% of ωB97M-V's).", "of_which_eV": {"zero-point": -0.11, "spin–orbit": 0.0}}, {"dissociative ionisation": "e⁻ + Mn(OH)(acac) → Mn(acac)⁺ + OH + 2 e⁻", "eV": {"ωB97M-V": 10.55, "PBE0-D3(BJ)": 10.44, "r²SCAN-D4": 10.53, "B2GP-PLYP-D3(BJ)": 10.56}, "agreement": "They agree on its sign, and span 0.12 eV (1% of ωB97M-V's).", "of_which_eV": {"zero-point": -0.1, "spin–orbit": 0.0}, "dissociation_energy_of_Mn(OH)(acac)⁺_into_these_in_ωB97M-V_eV": 2.93}, {"dissociative ionisation": "e⁻ + Mn(OH)(acac) → Mn(acac) + OH⁺ + 2 e⁻", "eV": {"ωB97M-V": 17.41, "PBE0-D3(BJ)": 17.18, "r²SCAN-D4": 17.23, "B2GP-PLYP-D3(BJ)": 17.29}, "agreement": "They agree on its sign, and span 0.23 eV (1% of ωB97M-V's).", "of_which_eV": {"zero-point": -0.15, "spin–orbit": 0.0}, "dissociation_energy_of_Mn(OH)(acac)⁺_into_these_in_ωB97M-V_eV": 9.79}, {"dissociative attachment": "e⁻ + Mn(OH)(acac) → Mn(acac)⁻ + OH", "eV": {"ωB97M-V": 3.86, "PBE0-D3(BJ)": 3.91, "r²SCAN-D4": 3.95, "B2GP-PLYP-D3(BJ)": 3.94}, "agreement": "They agree on its sign, and span 0.09 eV (2% of ωB97M-V's).", "of_which_eV": {"zero-point": -0.14, "spin–orbit": 0.0}, "dissociation_energy_of_Mn(OH)(acac)⁻_into_these_in_ωB97M-V_eV": 4.25}, {"dissociative attachment": "e⁻ + Mn(OH)(acac) → Mn(acac) + OH⁻", "eV": {"ωB97M-V": 2.73, "PBE0-D3(BJ)": 2.65, "r²SCAN-D4": 2.62, "B2GP-PLYP-D3(BJ)": 2.62}, "agreement": "They agree on its sign, and span 0.11 eV (4% of ωB97M-V's).", "of_which_eV": {"zero-point": -0.1, "spin–orbit": 0.0}, "dissociation_energy_of_Mn(OH)(acac)⁻_into_these_in_ωB97M-V_eV": 3.12}, {"ion pair": "e⁻ + Mn(OH)(acac) → Mn(acac)⁺ + OH⁻ + e⁻", "eV": {"ωB97M-V": 8.85, "PBE0-D3(BJ)": 8.86, "r²SCAN-D4": 8.92, "B2GP-PLYP-D3(BJ)": 8.82}, "agreement": "They agree on its sign, and span 0.10 eV (1% of ωB97M-V's).", "of_which_eV": {"zero-point": -0.09, "spin–orbit": 0.0}}]}, {"parts": [{"species": "Mn(OH)", "name": "hydroxomanganese", "spins": {"Mn(OH)": "septet", "Mn(OH)⁺": "sextet", "Mn(OH)⁻": "sextet"}, "in_ωB97M-V_eV": {"adiabatic ionisation energy": 7.36, "adiabatic electron affinity": 1.11}}, {"species": "acac", "name": "the neutral radical of the acetylacetonato ligand", "spins": {"acac": "doublet", "acac⁺": "singlet", "acac⁻": "singlet"}, "in_ωB97M-V_eV": {"adiabatic ionisation energy, to acac⁺ (rearranged)": 8.28, "adiabatic electron affinity": 2.71}, "notes": ["acac⁺ has 1 new O–C contact at a bonding distance (1.54 Å).", "In the search's def2-SVP, the lowest form with the neutral's bonds is a triplet 1.3 eV higher, which may not be a minimum."]}], "thresholds": [{"bond dissociation energy at 0 K": "Mn(OH)(acac) → Mn(OH) + acac", "eV": {"ωB97M-V": 4.49, "PBE0-D3(BJ)": 4.34, "r²SCAN-D4": 4.32, "B2GP-PLYP-D3(BJ)": 4.58}, "agreement": "They agree on its sign, and span 0.26 eV (6% of ωB97M-V's).", "of_which_eV": {"zero-point": -0.13, "spin–orbit": 0.0}}, {"dissociative ionisation": "e⁻ + Mn(OH)(acac) → Mn(OH)⁺ + acac + 2 e⁻", "eV": {"ωB97M-V": 11.85, "PBE0-D3(BJ)": 11.82, "r²SCAN-D4": 11.88, "B2GP-PLYP-D3(BJ)": 12.03}, "agreement": "They agree on its sign, and span 0.21 eV (2% of ωB97M-V's).", "of_which_eV": {"zero-point": -0.12, "spin–orbit": 0.0}, "dissociation_energy_of_Mn(OH)(acac)⁺_into_these_in_ωB97M-V_eV": 4.23}, {"dissociative ionisation": "e⁻ + Mn(OH)(acac) → Mn(OH) + acac⁺ (rearranged) + 2 e⁻", "eV": {"ωB97M-V": 12.78, "PBE0-D3(BJ)": 12.71, "r²SCAN-D4": 12.74, "B2GP-PLYP-D3(BJ)": 12.89}, "agreement": "They agree on its sign, and span 0.18 eV (1% of ωB97M-V's).", "of_which_eV": {"zero-point": -0.1, "spin–orbit": 0.0}, "dissociation_energy_of_Mn(OH)(acac)⁺_into_these_in_ωB97M-V_eV": 5.15}, {"dissociative attachment": "e⁻ + Mn(OH)(acac) → Mn(OH)⁻ + acac", "eV": {"ωB97M-V": 3.39, "PBE0-D3(BJ)": 3.52, "r²SCAN-D4": 3.58, "B2GP-PLYP-D3(BJ)": 3.64}, "agreement": "They agree on its sign, and span 0.25 eV (7% of ωB97M-V's).", "of_which_eV": {"zero-point": -0.13, "spin–orbit": 0.0}, "dissociation_energy_of_Mn(OH)(acac)⁻_into_these_in_ωB97M-V_eV": 3.78}, {"dissociative attachment": "e⁻ + Mn(OH)(acac) → Mn(OH) + acac⁻", "eV": {"ωB97M-V": 1.78, "PBE0-D3(BJ)": 1.66, "r²SCAN-D4": 1.61, "B2GP-PLYP-D3(BJ)": 1.77}, "agreement": "They agree on its sign, and span 0.17 eV (10% of ωB97M-V's).", "of_which_eV": {"zero-point": -0.12, "spin–orbit": 0.0}, "dissociation_energy_of_Mn(OH)(acac)⁻_into_these_in_ωB97M-V_eV": 2.17}, {"ion pair": "e⁻ + Mn(OH)(acac) → Mn(OH)⁺ + acac⁻ + e⁻", "eV": {"ωB97M-V": 9.14, "PBE0-D3(BJ)": 9.13, "r²SCAN-D4": 9.17, "B2GP-PLYP-D3(BJ)": 9.22}, "agreement": "They agree on its sign, and span 0.09 eV (1% of ωB97M-V's).", "of_which_eV": {"zero-point": -0.11, "spin–orbit": 0.0}}]}], "notes": ["In ωB97M-V the lowest dissociative ionisation here is e⁻ + Mn(OH)(acac) → Mn(acac)⁺ + OH + 2 e⁻, at 10.55 eV. It's the lowest in the other methods too.", "In ωB97M-V the lowest dissociative attachment here is e⁻ + Mn(OH)(acac) → Mn(OH) + acac⁻, at 1.78 eV. It's the lowest in the other methods too."]}, "structures": [{"species": "Mn(OH)(acac)", "spin": "sextet", "⟨S²⟩_in_ωB97M-V": 8.76, "in_ωB97X-D3(BJ)": {"parts": [{"part": "Mn", "count": 1, "Hirshfeld_charge_e": 0.53, "Hirshfeld_spin": 4.67}, {"part": "OH", "count": 1, "distances_Å": {"Mn–O": 1.855}, "Hirshfeld_charge_e": -0.32, "Hirshfeld_spin": 0.14}, {"part": "acac", "count": 1, "distances_Å": {"Mn–O": [2.018, 2.024]}, "Hirshfeld_charge_e": -0.21, "Hirshfeld_spin": 0.18}], "angles_degrees": {"O–Mn–O": [90, 131, 139]}, "zero_point_energy_eV": 3.414, "atoms_Å": "Mn 0.000 0.000 0.000; O 0.494 -1.431 1.072; H 0.048 -2.277 1.140; C -2.723 1.659 -2.925; C -1.554 1.591 -1.972; O -1.418 0.484 -1.352; C -0.715 2.711 -1.827; C 0.405 2.781 -0.975; C 1.218 4.052 -0.924; O 0.811 1.842 -0.217; H -2.796 2.626 -3.440; H -2.624 0.852 -3.667; H -3.651 1.471 -2.363; H -0.949 3.594 -2.422; H 1.225 4.427 0.111; H 0.833 4.830 -1.595; H 2.260 3.817 -1.190"}}, {"species": "Mn(OH)(acac)⁺", "spin": "quintet", "⟨S²⟩_in_ωB97M-V": 6.06, "spins_relaxed": ["singlet", "triplet", "quintet", "septet"], "starts_relaxed": {"by the learned potential": 52, "by DFT": 6}, "in_ωB97X-D3(BJ)": {"parts": [{"part": "Mn", "count": 1, "Hirshfeld_charge_e": 0.79, "Hirshfeld_spin": 3.77}, {"part": "OH", "count": 1, "distances_Å": {"Mn–O": 1.724}, "Hirshfeld_charge_e": -0.08, "Hirshfeld_spin": 0.11}, {"part": "acac", "count": 1, "distances_Å": {"Mn–O": [1.822, 1.832]}, "Hirshfeld_charge_e": 0.3, "Hirshfeld_spin": 0.12}], "angles_degrees": {"O–Mn–O": [95, 116, 149]}, "zero_point_energy_eV": 3.444, "atoms_Å": "Mn 0.000 0.000 0.000; O 1.182 1.004 -0.753; H 2.007 1.500 -0.747; C 0.135 -1.392 3.880; C -0.414 -1.204 2.504; O 0.331 -0.457 1.732; C -1.617 -1.785 2.099; C -2.160 -1.633 0.817; C -3.449 -2.267 0.415; O -1.576 -0.928 -0.106; H 1.130 -1.859 3.805; H 0.274 -0.405 4.348; H -0.521 -2.011 4.502; H -2.163 -2.391 2.821; H -4.148 -1.480 0.091; H -3.894 -2.850 1.230; H -3.269 -2.918 -0.456"}}, {"species": "Mn(OH)(acac)⁻", "spin": "quintet", "⟨S²⟩_in_ωB97M-V": 6.93, "spins_relaxed": ["singlet", "triplet", "quintet", "septet"], "electronic_energies_of_other_low_spins_over_this_one_eV": {"septet": {"ωB97M-V": 0.21, "PBE0-D3(BJ)": 0.22, "r²SCAN-D4": 0.28, "B2GP-PLYP-D3(BJ)": 0.16}}, "starts_relaxed": {"by the learned potential": 34, "by DFT": 5}, "in_ωB97X-D3(BJ)": {"parts": [{"part": "Mn", "count": 1, "Hirshfeld_charge_e": 0.41, "Hirshfeld_spin": 4.57}, {"part": "OH", "count": 1, "distances_Å": {"Mn–O": 1.937}, "Hirshfeld_charge_e": -0.41, "Hirshfeld_spin": 0.11}, {"part": "acac", "count": 1, "distances_Å": {"Mn–O": [1.953, 1.964]}, "Hirshfeld_charge_e": -1.0, "Hirshfeld_spin": -0.68}], "angles_degrees": {"O–Mn–O": [99, 128, 133]}, "zero_point_energy_eV": 3.327, "atoms_Å": "Mn 0.000 0.000 0.000; O 0.390 -1.586 1.041; H -0.196 -2.339 0.927; C -2.764 1.485 -2.885; C -1.591 1.438 -1.935; O -1.459 0.281 -1.285; C -0.738 2.547 -1.783; C 0.392 2.689 -0.956; C 1.185 3.974 -0.940; O 0.861 1.748 -0.135; H -2.838 2.455 -3.405; H -2.683 0.687 -3.648; H -3.714 1.307 -2.345; H -0.988 3.422 -2.394; H 1.208 4.409 0.078; H 0.770 4.727 -1.629; H 2.239 3.787 -1.224"}}], "notes_on_the_results": {"doubts": ["In ωB97M-V, Mn(OH)(acac)⁻ is a mixture of spins (⟨S²⟩ is 6.93, against 6.00 for a pure quintet), and no energy is corrected for that.", "In the reference determinant of B2GP-PLYP-D3(BJ), Mn(OH)(acac)⁺ at the neutral's structure is a mixture of spins (⟨S²⟩ is 7.06, against 6.00 for a pure quintet), which makes B2GP-PLYP-D3(BJ) less sure.", "In B2GP-PLYP-D3(BJ), Mn(OH)(acac)⁺ at the neutral's structure slid away from the electronic state that it started in.", "In ωB97M-V, Mn(OH)(acac)⁻ at the neutral's structure is a mixture of spins (⟨S²⟩ is 6.90, against 6.00 for a pure quintet), and no energy is corrected for that."]}, "run_times": ["ωB97X-D3(BJ) relaxations of a neutral species, with its vibrations, and its single points in four functionals and with spin–orbit coupling, and its ions at that structure, its Hartree–Fock orbitals and its dipole in small fields, in PySCF, 3 runs (14 to 17 atoms): 653 to 3,740 s each on 8 vCPUs (AMD EPYC, Intel Xeon).", "search over the ions' shapes, conformers and spins, with the learned potential OrbMol-v2, 4 runs (3 to 17 atoms): 29 to 151 s each on 4 vCPUs (AMD EPYC).", "ωB97X-D3(BJ) relaxations of a cation, with its vibrations, and its single points in four functionals and with spin–orbit coupling, in PySCF, 3 runs (14 to 17 atoms): 431 to 2,412 s each on 8 vCPUs (AMD EPYC, Intel Xeon).", "ωB97X-D3(BJ) relaxations of an anion, with its vibrations, and its single points in four functionals and with spin–orbit coupling, in PySCF, 3 runs (14 to 17 atoms): 517 to 2,596 s each on 8 vCPUs (AMD EPYC, Intel Xeon).", "ωB97X-D3(BJ) relaxations of a neutral species, with its vibrations, and its single points in four functionals and with spin–orbit coupling, and its ions at that structure, its Hartree–Fock orbitals and its dipole in small fields, in PySCF, 2 runs (2 to 3 atoms): 21 to 216 s each on 4 vCPUs (AMD EPYC).", "ωB97X-D3(BJ) relaxations of a cation, with its vibrations, and its single points in four functionals and with spin–orbit coupling, in PySCF, 2 runs (2 to 3 atoms): 16 to 116 s each on 4 vCPUs (AMD EPYC).", "ωB97X-D3(BJ) relaxations of an anion, with its vibrations, and its single points in four functionals and with spin–orbit coupling, in PySCF, 2 runs (2 to 3 atoms): 16 to 144 s each on 4 vCPUs (AMD EPYC).", "search over shapes, conformers and spins, with the learned potential OrbMol-v2 (3 atoms): 13 s on 4 vCPUs (AMD EPYC)."]}